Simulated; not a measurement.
{"formula": "HfCrAl5", "space_group": "P4/mmm", "property": "magnetic ground state among collinear orders", "method": {"name": "r²SCAN", "program": "dft", "known_error": "On metals of V to Ni other than oxides and halides in our tests, it told rightly whether a magnet has a net moment or is an antiferromagnet in 82 of 96, made strong magnets' net moments 14% too large on average, and gave moments to 13 of 22 that have no magnetic order. Its competing phases and elements may have used any of our builds. Put on one zero, their energies agreed within 0.13 meV per atom in nine of ten, but about one magnetic run in fifty ended in another state."}, "notes": ["The moments are spins alone, and a site's is that within a sphere whose radius is about 0.4 of its atom's shortest bond.", "A label such as Al1 counts that element's sites, in the structure's order.", "The values with spin–orbit coupling rest on a further run, with no atom moved and the spins started along c. All the others leave it out.", "Moments that are too large can reverse the polarisation's sign, as they do in iron.", "r²SCAN puts the magnetic metals Cr, Fe and Co too low in energy beside many of their compounds, so one that has been made can seem unstable, most of all where that element is among its competing phases.", "In our tests r²SCAN made most magnetic metals' net moments too large, a few by over half. A weak moment can be several times too large, and even a large one may not be real."], "caution": "Some of these results are doubtful; see the notes after them.", "structure": {"cell": {"a": 4.193, "c": 6.779}, "sites": [["Hf", "1a", 0, 0, 0], ["Cr", "1b", 0, 0, 0.5], ["Al", "1c", 0.5, 0.5, 0], ["Al", "4i", 0, 0.5, 0.2931]], "relaxed_in": "r²SCAN", "starting_structure": "a guess, made by putting other elements into a known structure and scaling its cell"}, "values": {"magnetic_order": "ferromagnetic", "kind_of_order_is_decided_in_this_method": true, "net_moment_μB_per_formula_unit": 2.7, "magnetisation_T": 0.26, "site_moments_μB": {"Hf": -0.06, "Cr": 2.63, "Al1": 0.03}, "spin_polarisation_at_fermi_level_percent": -18, "with_spin_orbit": {"sizes_of_spin_moments_μB": {"Cr": 2.62}, "net_spin_moment_μB_per_formula_unit": 2.68}, "without_it_on_the_same_k_points": {"sizes_of_spin_moments_μB": {"Cr": 2.62}, "net_spin_moment_μB_per_formula_unit": 2.68}, "list_of_orders": [{"order": "parallel spins", "energy_meV_per_magnetic_atom": 0}, {"order": "spins opposed in none of the Cr–Cr pairs at 4.19 Å and half at 6.78 Å", "energy_meV_per_magnetic_atom": 19.0}, {"order": "spins opposed in none of the Cr–Cr pairs at 4.19 Å and all at 6.78 Å", "energy_meV_per_magnetic_atom": 52}, {"order": "spins opposed in half of the Cr–Cr pairs at 4.19 Å and none at 6.78 Å", "energy_meV_per_magnetic_atom": 173}, {"order": "spins opposed in all of the Cr–Cr pairs at 4.19 Å and none at 6.78 Å", "energy_meV_per_magnetic_atom": 294}]}, "ground_state": {"method": "r²SCAN", "program": "dft", "energy_above_hull_meV_per_atom": 124}, "notes_on_the_results": {"notes": ["By their coarse meshes of k-points, the list's energies can be several meV off.", "The polarisation is averaged over about 0.1 eV, and is negative since it favours the minority spin.", "This is the lowest state found from eight collinear starts. The list's distances and energies, per Cr, are from rougher runs with fewer k-points, on the structure relaxed from parallel spins. With the two compared states relaxed and with the full k-points, the best other state of short period (spins opposed in none of the pairs at 4.19 Å and all at 6.78 Å) lies 50 meV per Cr higher. An order that turns over less often, as with two layers up and two down, or unevenly, as with one spin in four, lies closer to parallel spins, at +27 meV per Cr with the full k-points, but isn't counted as the best other state. The list leaves out further states, from +266 up."]}}